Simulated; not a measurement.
{"formula": "SrCl2", "space_group": "Fm-3m", "property": "the optical frequencies, with the atoms that move in each", "method": {"name": "lattice dynamics at Γ, starting from the crystal as relaxed in SCAN", "program": "VASP 6.6.1", "run_in": "SCAN", "as_run": ["VASP calculated the vibrations at Γ from displacements in SCAN, for the relaxed crystal."], "in_general": "The harmonic frequencies at the zone centre of the primitive cell are calculated in the ground state's own method and magnetic order, for a metal or an insulator. They leave out the longitudinal shift, anharmonicity and the rest of the zone, so they can't show that a crystal is stable. Against 15 or more crystals' measurements, r²SCAN's and HSE06's highest frequency was typically 2 or 3% off, more if soft. Our DFT code gives the force constants, or VASP the forces on displaced atoms, from which our own scripts take them. The scripts impose the crystal's symmetry and the acoustic sum rule, and find the modes."}, "notes": ["VASP calculated the vibrations at Γ from displacements in SCAN, for the relaxed crystal."], "values": {"lowest_optical_vibration_at_Γ_in_cm⁻¹": 151, "highest_vibration_at_Γ_without_the_longitudinal_shift_in_cm⁻¹": 191}, "structure": {"cell": {"a": 6.942}, "sites": [["Sr", "4a", 0, 0, 0], ["Cl", "8c", 0.25, 0.25, 0.25]], "relaxed_in": "SCAN", "starting_structure": "a measured one from the Crystallography Open Database"}, "notes_on_the_results": {"notes": ["Optical vibrations at Γ in cm⁻¹, each with the element that has the largest share of its kinetic energy: 151 (×3, 55% Cl), 191 (×3, 100% Cl). In a polar crystal these are the transverse frequencies.", "Each element's frequency in cm⁻¹, if one of its atoms moved in every primitive cell, all in step, with the other atoms held, as a root mean square over sites and directions: Sr 101 and Cl 157. The root mean square of all the frequencies at Γ, with the three acoustic ones as zero, is 141 cm⁻¹."]}, "run_times": {"this_calculation": ["VASP, SCAN forces in one displaced cell for Γ phonons, 4 runs (3 atoms, 5×5×5 k-mesh): 31 to 55 s each on 16 vCPUs, summing to 2.8 min."]}}